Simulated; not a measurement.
{"formula": "C13H17Cl2NO", "space_group": "P2_1", "property": "relaxed structure and formation energy", "method": {"name": "r²SCAN+rVV10", "program": "dft", "known_error": "On molecular and organic crystals with hydrogen in our tests, none with a Hubbard U, it put 14 formation energies 0.1 eV per atom below their measured enthalpies, and made volumes 5% too small, on average. Its competing phases and elements may have used any of our builds. Put on one zero, their energies agreed within 0.13 meV per atom in nine of ten, but about one magnetic run in fifty ended in another state."}, "notes": ["The hull is built from a list of measured and predicted phases of these elements, in the same method. Most of those were relaxed by a learned potential and then loosely by DFT, which in a few left the potential's cell as it was.", "The formation energy leaves out zero-point energy, which matters with so much hydrogen, and in our tests those of compounds rich in N–H bonds lay 0.06 to 0.19 eV per atom below their measured enthalpies.", "The cohesive energy is relative to free atoms, and not to free molecules.", "An organic compound can lie far above the hull and still keep, since its bonds change only over high barriers.", "The groups are judged by their atoms' distances, and leave out bonds to metals.", "A label such as C1 counts that element's sites, in the structure's order.", "The formation energy is relative to graphite, H₂ molecules, O₂ molecules, N₂ molecules and Cl₂ molecules.", "Our list of phases has no other structure of this formula, so none was compared.", "In a crystal of molecules, the gap in r²SCAN+rVV10 was typically 35 to 45% narrower than by G₀W₀ in our tests."], "structure": {"cell": {"a": 8.24, "b": 6.99, "c": 11.342, "beta": 102.97}, "sites": [["C", "2a", 0.0209, 0, 0.3001], ["C", "2a", 0.0898, 0.1641, 0.7415], ["C", "2a", 0.0787, 0.5981, 0.3254], ["C", "2a", 0.1192, 0.3629, 0.6907], ["C", "2a", 0.1897, 0.9179, 0.3623], ["C", "2a", 0.2208, 0.5856, 0.0955], ["C", "2a", 0.224, 0.7237, 0.3061], ["C", "2a", 0.2444, 0.7397, 0.1765], ["C", "2a", 0.2567, 0.5988, 0.9819], ["C", "2a", 0.303, 0.9098, 0.136], ["C", "2a", 0.314, 0.7696, 0.944], ["C", "2a", 0.3357, 0.9259, 0.0216], ["C", "2a", 0.4616, 0.2276, 0.6287], ["H", "2a", 0.0029, 0.1371, 0.3418], ["H", "2a", 0.0187, 0.0289, 0.2048], ["H", "2a", 0.0927, 0.1758, 0.8382], ["H", "2a", 0.1247, 0.3485, 0.5958], ["H", "2a", 0.1818, 0.0588, 0.7279], ["H", "2a", 0.2396, 0.4204, 0.7381], ["H", "2a", 0.1916, 0.8908, 0.4578], ["H", "2a", 0.2402, 0.4737, 0.9243], ["H", "2a", 0.2902, 0.019, 0.36], ["H", "2a", 0.3281, 0.032, 0.196], ["H", "2a", 0.3424, 0.7781, 0.8551], ["H", "2a", 0.381, 0.0609, 0.9946], ["H", "2a", 0.3634, 0.1726, 0.5561], ["H", "2a", 0.3745, 0.6542, 0.4751], ["H", "2a", 0.3893, 0.4933, 0.3675], ["H", "2a", 0.4378, 0.1861, 0.7155], ["H", "2a", 0.4687, 0.3826, 0.6225], ["O", "2a", 0.1018, 0.4767, 0.4038], ["N", "2a", 0.3802, 0.6389, 0.3842], ["Cl", "2a", 0.1441, 0.3676, 0.1324], ["Cl", "2a", 0.447, 0.7516, 0.6538]], "relaxed_in": "r²SCAN+rVV10", "before_relaxation": {"source": "a measured one from the Crystallography Open Database", "space_group": "P2_1", "cell": {"a": 8.434, "b": 7.071, "c": 11.352, "beta": 101.88}, "sites": [["C", "2a", 0.0372, 0, 0.3038], ["C", "2a", 0.0702, 0.1683, 0.7358], ["C", "2a", 0.0956, 0.6018, 0.3257], ["C", "2a", 0.0982, 0.3632, 0.6833], ["C", "2a", 0.2029, 0.9192, 0.3619], ["C", "2a", 0.2282, 0.5962, 0.091], ["C", "2a", 0.2361, 0.7276, 0.3045], ["C", "2a", 0.2537, 0.7455, 0.1733], ["C", "2a", 0.2563, 0.6138, 0.9754], ["C", "2a", 0.3091, 0.9152, 0.1324], ["C", "2a", 0.3111, 0.7831, 0.938], ["C", "2a", 0.3365, 0.9339, 0.0166], ["C", "2a", 0.4559, 0.23, 0.6371], ["H", "2a", 0.017, 0.115, 0.343], ["H", "2a", 0.029, 0.025, 0.2152], ["H", "2a", 0.074, 0.181, 0.8215], ["H", "2a", 0.103, 0.348, 0.6003], ["H", "2a", 0.149, 0.069, 0.7199], ["H", "2a", 0.203, 0.411, 0.7211], ["H", "2a", 0.206, 0.892, 0.4501], ["H", "2a", 0.241, 0.511, 0.9265], ["H", "2a", 0.291, 0.004, 0.3581], ["H", "2a", 0.326, 0.017, 0.1826], ["H", "2a", 0.334, 0.792, 0.8627], ["H", "2a", 0.372, 0.056, 0.9962], ["H", "2a", 0.374, 0.181, 0.5775], ["H", "2a", 0.384, 0.654, 0.4539], ["H", "2a", 0.395, 0.529, 0.3648], ["H", "2a", 0.44, 0.195, 0.7166], ["H", "2a", 0.462, 0.365, 0.6318], ["O", "2a", 0.12, 0.4765, 0.3999], ["N", "2a", 0.389, 0.6431, 0.3785], ["Cl", "2a", 0.1576, 0.3772, 0.1279], ["Cl", "2a", 0.4477, 0.7517, 0.6492]]}}, "values": {"formation_energy_eV_per_atom": -0.197, "energy_above_hull_meV_per_atom": 164, "cohesive_energy_eV_per_atom": 4.61, "band_gap_eV": 4.15, "gap_is_direct": false, "least_direct_gap_eV": 4.19, "density_g_per_cm3": 1.43, "volume_Å3_per_atom": 9.36, "magnetic_order": "none", "covalent_groups_of_non_metals_per_formula_unit": {"C13H17ClNO": 1}, "dimensions_of_bonding": 0, "is_polar": true, "nearest_neighbours_Å": {"H–N": 1.04, "C–H": 1.08, "C–O": 1.21, "C–C": 1.39, "C–N": 1.48, "C–Cl": 1.74, "H–Cl": 2.09}, "neighbours": {"C1, C2, C4 and C5": "2 H at 1.09 to 1.10 Å (107 to 109° apart) and 2 C at 1.50 to 1.55 Å (C–C–C 107 to 112°)", "C3": "1 O at 1.21 Å and 2 C at 1.50 and 1.54 Å", "C6": "2 C at 1.39 and 1.40 Å (122° apart) and 1 Cl at 1.74 Å", "C7": "1 N at 1.51 Å and 3 C (1 at 1.52, 1 at 1.54 and 1 at 1.55 Å)", "C8": "3 C (2 at 1.40 and 1 at 1.52 Å)", "C9, C10, C11 and C12": "1 H at 1.08 to 1.09 Å and 2 C at 1.39 to 1.40 Å (C–C–C 119 to 122°)", "C13": "3 H at 1.09 Å and 1 N at 1.48 Å", "H1, H2, H3, H4, H5, H6, H7, H8, H9, H10, H11, H12, H13, H16 and H17": "1 C at 1.08 to 1.10 Å", "H14 and H15": "1 N at 1.04 to 1.05 Å, facing 1 Cl at 2.09 to 2.21 Å (N–H···Cl 147 to 157°)", "O": "1 C at 1.21 Å", "N": "2 H at 1.04 and 1.05 Å (107° apart) and 2 C at 1.48 and 1.51 Å (C–N–C 116°)", "Cl1": "1 C at 1.74 Å", "Cl2": "1 H at 2.09 Å"}, "lowest_mixture_of_other_formulas": [{"formula": "CH4", "space_group": "I-43m", "share_of_atoms": 0.368, "formation_energy_eV_per_atom": -0.258, "structure_is_from": "the Materials Project"}, {"formula": "C", "share_of_atoms": 0.309}, {"formula": "NH4Cl", "space_group": "P-43m", "share_of_atoms": 0.176, "formation_energy_eV_per_atom": -0.706, "structure_is_from": "the Materials Project"}, {"formula": "(H3O)Cl", "space_group": "R3m", "share_of_atoms": 0.147, "formation_energy_eV_per_atom": -0.969, "structure_is_from": "the Materials Project"}], "energy_above_that_mixture_meV_per_atom": 164}, "measured": ["Measured at 90 K: a = 8.434 Å, b = 7.071 Å, c = 11.352 Å and β = 101.88° (Hakey et al., Acta Crystallographica E, 2008; COD 2218883). The relaxed volume is 3.9% smaller. In the measured cell, the relaxed fractional coordinates put every atom but H within 0.19 Å of its measured place, and every H within 0.35 Å. A measured place of H is often rough, above all where it was found with X-rays, which hardly see H and put it too near the atom that it is bonded to."], "notes_on_the_results": {"notes": ["DFT reaches this structure both by itself and after a learned potential has taken the relaxation's first steps. No distortion of lower symmetry was looked for, except any that an order of spins or orbitals brings, so the crystal may be unstable against one.", "The strongest bonds, judged by their lengths, form separate C₁₃H₁₇ONCl groups and single Cl atoms, and the shortest contact between those is H–Cl at 2.09 Å. Between atoms other than H it is N–Cl at 3.09 Å.", "No moments survive from a start with parallel spins.", "The band gap is indirect, from a point near k = (0, 0.33, 0.5) to Γ. The least direct gap lies at a point near k = (0.33, 0.12, 0.25). Here k is in the reciprocal axes of the conventional cell."]}, "run_times": {"relaxation_and_ground_state": ["The learned potential PET-MAD, first guess at the structure, which DFT may not use (68 atoms): 75 s on 4 vCPUs (AMD EPYC).", "r²SCAN+rVV10 single point, 2 runs (68 atoms, 18 k-points, spin-polarised): 18 to 19 s each on 16 vCPUs (AMD EPYC).", "r²SCAN+rVV10 relaxation, 3 runs (68 atoms): from 27 s (60 k-points, 2 steps) to 49 s (18 k-points, 13 steps) on 16 vCPUs (AMD EPYC), summing to 1.8 min.", "r²SCAN+rVV10 single point with band energies, 2 runs (68 atoms, 18 k-points): 27 s (bands at 35 k-points) and 29 s (bands at 45 k-points) on 16 vCPUs (AMD EPYC).", "Together these used 59 vCPU-minutes."]}}